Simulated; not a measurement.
{"film": "amorphous In–Zn oxide (In:Zn = 1:2)", "defect": "one F in place of an O", "series": "F atoms in place of O in amorphous In–Zn oxide (In:Zn = 1:2), from site to site", "method": "Plane-wave PAW DFT in our DFT code, at the one k-point (¼, ¼, ¼) and at the film's own fixed lattice. r²SCAN found the structures, with the middle of a smooth cutoff at 330 eV in the searches and then at 540 eV. HSE06, DD-PBE0 and HISS are single points at those structures, at 510 eV. DD-PBE0 has 1/ε∞ = 0.249 of exact exchange, by the film's calculated ε∞, and HISS is a double range-separated hybrid. An even number of electrons was relaxed without spin, and then tested for a lower magnetic state in r²SCAN, but not in the hybrids. \"HSE06, relaxed\" is no single point, but has each structure converged again in HSE06. At each charge DFT relaxed starting structures about the site. Where a first round of those gave a form of the wanted sort, with an even number of electrons, a learned potential proposed more. The lowest form of that sort was taken, which needn't be the lowest in the cell. Where hops were searched, it then settled, step by step, into any lower minimum that it reaches with its charge kept, either over less than 0.2 eV or, if that minimum is no hop away, by a way no higher than its lowest hop. The film wasn't annealed about it. At +1 it's the ion F⁻ at the chosen O's site, or within 2.5 Å of it. At −1, r²SCAN searched for a form that traps two further electrons on metals, of which one lies within 4.2 Å of that site or of the ion. Where there is none, or the level (+1/−1) lies over the conduction edge, it's a shallow donor as far as this search shows, and any such trap is at most metastable. Its starts had the ion at or beside its site, so that form and level are for an ion that has had no time to diffuse away. Parting into a neutral vacancy and a distant ion is often lower, and is estimated apart, where both were calculated. That adds the vacancy's formation energy to that of the added ion that is its cell's lowest in r²SCAN, with no interaction or barrier. Charge 0 wasn't searched, since all three traps of one electron that we tested gave it to the band in a larger cell. A formation energy has the Fermi level at the same method's conduction edge, counts F from ½F₂ and O from ½O₂ at rest, and has Kumagai and Oba's correction for a charge's images. A level (q/q′) is the Fermi level at which those charges' lowest forms tie. Unless they say otherwise, levels are counted from the same method's conduction edge in the perfect cell, with its atoms at rest, so a positive one is in the band. The valence edge is that cell's highest filled level, and a level under it means that the holes would rather be in the band. Two charges' forms may lie at different places, and what is calculated from both then includes the energy of that move. The edges are from a 2×2×2 mesh through Γ. Electrons that spread over more than a quarter of the atoms are the band's, and give no value. Atoms' charges and spins, lengths and harmonic wavenumbers are r²SCAN's, the last with all but the defect's own atoms held. A free energy adds the ideal gases, those atoms' modes and an O₂'s spin states, less the chosen O's three modes for each O of the film that those atoms include or replace, and no other change in the film's vibrations or edges. To see whether the glass itself had relaxed, each of r²SCAN's forms was undone and relaxed, which can miss a gain. A form one hop away wasn't, and may include one. It's the end of a hop that was recorded, and others may end lower. In, Ga and Zn count as bonded to O, F or N within 2.65, 2.35 and 2.5 Å, and to Cl within 0.35 more. Two anions are bonded within 2.1 Å, or 2.3 with Cl. A metal's count of O leaves out an added O₂. Its bond to O is broken or made if it passes that length by 0.15 Å on both sides. Coordinates are in Å from the middle of the defect's anions, or from the O that has most of a lone hole, as are a form's distances to the chosen site and to other forms. The film's change leaves out any atom that is added or taken out, with its bonds.", "film's_making": "The film is modelled by 7 cubic, periodic and stoichiometric cells of 156 atoms, with no surface and no hydrogen of their own. A learned potential cooled each from a melt, at 10 K/ps from 1,900 to 700 K, at no pressure. 1 more of this film's cells was dropped for beginning to crystallise. r²SCAN relaxed the cells to zero pressure, though a cube keeps a shear stress of about 1 GPa, and aged them: it put a vacancy (neutral, and +2) or a proton at each O, or a hydride beside each metal atom, relaxed, undid that and relaxed again, and kept any form that was over 0.04 eV lower with no O–O or metal–metal bond. A wider search can still find lower ones. A sputtered or ALD film isn't made so, and its structure may differ.", "known_errors": "At 30 sites of ten such defects in three compositions, r²SCAN's search was repeated with up to twice the starts and other random shakes. Of their 55 forms, 51 kept their energy within 0.05 eV. The other four differed by 0.3 to 0.5 eV (20 to 35% of r²SCAN's mean gap), two each way, so a search can miss a lower form. The two that fell were among the five traps beside F or Cl, so the level (+1/−1) may well be too high, there by 0.15 eV. In cells four times as large, relaxed again in r²SCAN at the lower cutoff and with no new search, 55 formation energies moved by 0.13 eV, and 39 levels by 0.12 (root mean squares; both about 9% of that gap). Those of charged added O, of two holes and of two trapped electrons moved by up to 0.5. At the same structures, 16 r²SCAN levels differed in VASP by 0.04 eV, and 47 formation energies by 0.08 (root mean squares; 3 and 6% of that gap). From each method's conduction edge, 27 two-electron levels of added O, and of N, F or Cl in an O's place, lay on average 0.60 eV higher in r²SCAN than in the RPA with G₀W₀'s edge, and 0.42 higher in HSE06 (20 and 14% of G₀W₀'s gap). DD-PBE0's and HISS's differed from the RPA's by 2 and 4% of it (root mean squares).", "lab_check": "No energy or level of this defect in an amorphous film was compared with a measurement, so those and their trends with composition are unchecked. In crystals, the enthalpies of making ZnF₂ and GaF₃ from their metals' oxides and F₂, with O₂ given off, were compared with measured ones, at 298 K and with r²SCAN's harmonic modes. HSE06's were 2.5% off (0.05 eV for each F; a root mean square), within our bar of 0.2 eV, r²SCAN's and DD-PBE0's 3%, and HISS's 6%. In crystalline In₂O₃ and ZnO, r²SCAN's search found no form that traps further electrons. That agrees with measured films of In₂O₃ and (Mg,Zn)O, in which F is a shallow donor, though most of their F gives no carrier. HSE06's gap of amorphous InGaZnO₄ is 21% under measured ones, and DD-PBE0's and HISS's are 8 to 9% over.", "cell": {"atoms": "In24 Zn48 O84", "side_Å": 12.44, "film's_density_g/cm³": 6.17}, "site": "cell 3, site 80 (Zn4), an O that was chosen at random, apart from its cell's others", "that_O_in_the_perfect_film": {"its_metals_(and_how_many_O_each_has)": "Zn at 1.88 Å (4 O), Zn at 1.92 Å (4 O), Zn at 1.94 Å (4 O), Zn at 2.12 Å (6 O)", "Bader_charge_e": -1.27, "electron's_potential_energy_over_the_mean_at_O_eV": 0.1, "atoms_within_3.5_Å_of_it_xyz": "O 0.00 0.00 0.00; Zn -1.22 1.32 0.57; Zn -0.85 -1.04 -1.38; Zn 1.59 -0.53 0.96; Zn 1.01 1.45 -1.17; O 2.64 0.17 -0.67; O -1.02 2.30 -1.29; O 0.10 0.07 -2.86; O -2.55 -1.55 -0.42; O 1.66 0.78 2.48; Zn 1.95 -0.74 -2.32; O 1.64 -2.34 1.64; O 1.42 2.99 0.05; O -0.85 2.75 1.83; Zn 1.10 2.63 1.93"}, "cell's_gap_eV": {"r²SCAN": 0.9, "HSE06": 1.99, "DD-PBE0": 2.67, "HISS": 2.89, "HSE06, relaxed": 2.07}, "calculated_static_permittivity_in_the_correction": 14.1, "charges": [{"charge": "+1", "starting_structures": "23", "it_is": "a fluoride ion", "its_anions": [{"atom": "F", "its_metals_(and_how_many_O_each_has)": "Zn at 1.96 Å (3 O), Zn at 2.08 Å (3 O), Zn at 2.13 Å (3 O)", "Bader_charge_e": -0.79}], "from_the_chosen_site_Å": 0.46, "film's_change": {"furthest_move": "O by 0.41 Å", "bonds_broken": "1 Zn–O"}, "atoms_within_3.5_Å_xyz": "F 0.00 0.00 0.00; Zn -1.05 1.64 0.20; Zn 1.95 -0.32 0.65; Zn -0.78 -0.73 -1.84; Zn 1.29 1.79 -1.70; O -2.34 -1.29 -0.83; O 0.37 0.45 -2.87; O 2.75 0.41 -1.01; O 1.84 1.02 2.11; O 1.82 -2.12 1.26; O -0.88 2.52 -1.58; O -0.66 3.00 1.50; Zn -2.57 -2.07 1.00; O -2.95 1.74 0.51; Zn 2.15 -0.56 -2.68", "its_own_atoms'_wavenumbers_cm⁻¹": [377, 286, 174], "formation_energy_eV": {"r²SCAN": -1.53, "HSE06": -1.36, "DD-PBE0": -1.07, "HISS": -1.04, "HSE06, relaxed": -1.34}, "of_which_the_images'_correction_in_r²SCAN_eV": 0.11, "to_add_for_a_free_energy_eV": {"against": "1 bar of F₂ and 0.2 bar of O₂", "100 °C": -0.07, "250 °C": -0.1}}, {"charge": "−1", "starting_structures": "43, of which 33 shared their charge with a band, or had no bond to hold it", "it_is": "a fluoride ion, with two electrons trapped near it", "its_anions": [{"atom": "F", "its_metals_(and_how_many_O_each_has)": "Zn at 1.97 Å (3 O), Zn at 2.07 Å (3 O), Zn at 2.16 Å (3 O)", "Bader_charge_e": -0.8}], "trapped_electrons": {"of_the_highest_filled_level": "Zn with 3 O has 14% (and gains 0.43 e), Zn with 3 O has 13% (and gains 0.38 e), Zn with 4 O has 12% (and gains 0.33 e)", "closest_of_those_metals": "Zn–Zn at 2.42 Å, against 2.83 in the perfect film"}, "from_the_chosen_site_Å": 0.53, "film's_change": {"furthest_move": "O by 2.49 Å", "move_over_0.5_Å": "3 O and 2 Zn", "bonds_broken": "3 In–O and 4 Zn–O", "bonds_made": "2 Zn–O"}, "atoms_within_3.5_Å_xyz": "F 0.00 0.00 0.00; Zn -1.00 1.69 0.17; Zn 1.95 -0.33 0.62; Zn -0.73 -0.73 -1.89; O -2.32 -1.26 -0.90; Zn 1.40 1.76 -1.75; O 1.84 1.04 2.05; O 2.73 0.32 -1.09; O 0.41 0.49 -2.89; O 1.88 -2.07 1.38; O -0.84 2.58 -1.59; Zn -2.53 -2.01 0.93; O -2.90 1.70 0.42; O -0.61 3.07 1.45", "its_own_atoms'_wavenumbers_cm⁻¹": [374, 279, 174], "trapped_electrons'_Kohn–Sham_level_from_the_conduction_edge_eV": {"r²SCAN": -0.13, "HSE06": -0.74, "DD-PBE0": -1.39, "HISS": -1.28, "HSE06, relaxed": -0.77}, "formation_energy_eV": {"r²SCAN": 1.24, "HSE06": 1.17, "DD-PBE0": 0.87, "HISS": 1.05, "HSE06, relaxed": 1.14}, "of_which_the_images'_correction_in_r²SCAN_eV": 0.07, "to_add_for_a_free_energy_eV": {"against": "1 bar of F₂ and 0.2 bar of O₂", "100 °C": -0.08}}], "between_the_charges'_forms_in_r²SCAN_Å": {"+1 and −1": 0.1}, "levels_from_the_conduction_edge_eV": {"(+1/−1)": {"r²SCAN": 1.38, "HSE06": 1.26, "DD-PBE0": 0.97, "HISS": 1.04, "HSE06, relaxed": 1.24}}, "stablest_of_these_charges_at_the_conduction_edge,_before_any_hop": {"r²SCAN": "+1", "HSE06": "+1", "DD-PBE0": "+1", "HISS": "+1", "HSE06, relaxed": "+1"}, "those_methods_agree_on_it": true, "formation_energy_of_this_site's_bare_vacancy,_before_any_settling_elsewhere,_by_charge_eV": {"+2": {"r²SCAN": 2.39, "HSE06": 2.5, "DD-PBE0": 3.12, "HISS": 3.47, "HSE06, relaxed": 2.53}, "0": {"r²SCAN": 3.44, "HSE06": 3.29, "DD-PBE0": 3.3, "HISS": 3.75, "HSE06, relaxed": 3.29}}, "energy_of_filling_it_from_½F₂,_with_electrons_at_the_conduction_edge_eV": {"from charge 0 to +1": {"r²SCAN": -4.97, "HSE06": -4.66, "DD-PBE0": -4.37, "HISS": -4.79, "HSE06, relaxed": -4.62}, "from charge +2 to +1": {"r²SCAN": -3.92, "HSE06": -3.87, "DD-PBE0": -4.18, "HISS": -4.51, "HSE06, relaxed": -3.87}}, "if_it_parts_into_that_vacancy_and_a_distant_ion": {"added_ions_compared_in_this_cell": 2, "formation_energy_of_the_lowest_at_−1_eV": {"r²SCAN": -3.29, "HSE06": -3.27, "DD-PBE0": -3.58, "HISS": -3.95, "HSE06, relaxed": -3.3}, "its_sum_with_the_neutral_vacancy's_eV": {"r²SCAN": 0.15, "HSE06": 0.03, "DD-PBE0": -0.27, "HISS": -0.2, "HSE06, relaxed": -0.01}, "that_sum_over_the_searched_form_at_−1_eV": {"r²SCAN": -1.09, "HSE06": -1.14, "DD-PBE0": -1.14, "HISS": -1.25, "HSE06, relaxed": -1.15}, "level_(+1/−1)_with_that_sum,_from_the_conduction_edge_eV": {"r²SCAN": 0.84, "HSE06": 0.69, "DD-PBE0": 0.4, "HISS": 0.42, "HSE06, relaxed": 0.66}}, "notes": ["At charge −1, in r²SCAN, the highest filled level lies over the conduction edge or within 0.3 eV of it, so in a larger cell the band may take its electrons.", "In r²SCAN, HSE06, DD-PBE0, HISS and relaxed HSE06 it's a shallow donor here, unless the ion can leave its site behind, and this form at −1 is at most metastable."], "note_on_the_runs": "A run of rough relaxations has up to four, with the time of all and the steps of the longest.", "run_times": ["rough r²SCAN relaxations of a search, in our DFT code, 28 runs (156 atoms): 93 to 1,207 s each on 4 vCPUs (AMD EPYC, Intel Xeon).", "relaxations with a learned potential, and not DFT (156 atoms): 6 s on one shared H100.", "r²SCAN relaxation and single point, in our DFT code, 3 runs (156 atoms): 125 to 235 s each on 8 vCPUs (AMD EPYC).", "single points in HSE06, DD-PBE0, HISS, with the search for lower states, in our DFT code, 2 runs (156 atoms): 43 to 47 s each on one H100.", "HSE06 relaxation and single point, in our DFT code, 2 runs (156 atoms): 21 s each on one H100.", "r²SCAN force constants by finite differences, in our DFT code, 3 runs (156 atoms): 174 to 193 s each on 8 vCPUs (AMD EPYC).", "the molecule F₂ in each method, with its modes, in our DFT code (2 atoms): 186 s on 8 vCPUs (AMD EPYC).", "the molecule O₂ in each method, in our DFT code (2 atoms): 65 s on one H200.", "rough r²SCAN relaxations of a search, in our DFT code (156 atoms): 36 s on 8 vCPUs (AMD EPYC).", "single points in HSE06, DD-PBE0, HISS, with the search for lower states, in our DFT code (156 atoms): 35 s on one H200.", "HSE06 relaxation and single point, in our DFT code (156 atoms): 18 s on one H200.", "single points in r²SCAN, HSE06, DD-PBE0, HISS, with the search for lower states, in our DFT code (156 atoms): 93 s on one H200.", "single points in HSE06, with the search for lower states, in our DFT code (156 atoms): 37 s on one H200."]}